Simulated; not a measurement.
{"formula": "Ti2GeSi", "space_group": "P2_1/m", "property": "relaxed structure and formation energy", "method": {"name": "r²SCAN", "program": "dft", "known_error": "On alloys and other crystals with few anions or none in our tests, it missed measured formation enthalpies by 0.05 eV per atom and volumes by 1.5% on average. Its competing phases and elements may have used one too. Put on one zero, their energies agreed within 0.13 meV per atom in nine of ten, but about one magnetic run in fifty ended in another state."}, "notes": ["A learned potential took the relaxation's first steps, and DFT finished it. No distortion of lower symmetry was looked for, except any that an order of spins or orbitals brings, so the crystal may be unstable against one.", "The hull is built from a list of measured and predicted phases of these elements, in the same method. Most of those were relaxed by a learned potential and then loosely by DFT, which in a few left the potential's cell as it was.", "In our tests the cohesive energies of 22 transition metals missed by 0.4 eV per atom on average, and a compound carries its elements' errors in proportion.", "The states at the Fermi level are averaged over about 0.1 eV.", "A label such as Ti1 counts that element's sites, in the structure's order.", "The formation energy is relative to ω-Ti (lower in r²SCAN than its usual form), diamond Ge and diamond Si."], "structure": {"cell": {"a": 5.04, "b": 3.675, "c": 6.623, "beta": 90.23}, "sites": [["Ti", "2e", 0.126, 0.25, 0.1672], ["Ti", "2e", 0.3637, 0.25, 0.6872], ["Ge", "2e", 0.8379, 0.25, 0.5505], ["Si", "2e", 0.6421, 0.25, 0.043]], "relaxed_in": "r²SCAN", "before_relaxation": {"source": "an ordered model of a disordered alloy, made by putting other elements into a structure from the Materials Project or the Crystallography Open Database and relaxing it with the learned potential PET-OMat", "space_group": "P2_1/m", "cell": {"a": 5.052, "b": 3.698, "c": 6.674, "beta": 90.05}, "sites": [["Ti", "2e", 0.1265, 0.25, 0.17], ["Ti", "2e", 0.3627, 0.25, 0.6904], ["Ge", "2e", 0.8357, 0.25, 0.5491], ["Si", "2e", 0.6442, 0.25, 0.0414]]}}, "values": {"formation_energy_eV_per_atom": -0.714, "energy_above_hull_meV_per_atom": 15, "cohesive_energy_eV_per_atom": 5.19, "band_gap_eV": 0.0, "states_at_fermi_level_per_eV_per_atom": 0.24, "unenhanced_sommerfeld_coefficient_mJ_per_K2_per_mol_of_atoms": 0.57, "density_g_per_cm3": 5.32, "volume_Å3_per_atom": 15.34, "magnetic_order": "none", "dimensions_of_bonding": 3, "is_polar": false, "nearest_neighbours_Å": {"Si–Si": 2.4, "Ge–Ge": 2.55, "Ti–Ge": 2.56, "Ti–Si": 2.56}, "neighbours": {"Ti1": "4 Si (1 at 2.57, 2 at 2.59 and 1 at 2.73 Å), 3 Ge (2 at 2.63 and 1 at 2.93 Å) and 7 Ti at 3.14 to 3.40 Å", "Ti2": "4 Ge (1 at 2.56, 2 at 2.62 and 1 at 2.80 Å), 3 Si (2 at 2.56 and 1 at 2.74 Å) and 7 Ti at 3.23 to 3.40 Å", "Ge": "2 Ge at 2.55 Å and 7 Ti at 2.56 to 2.93 Å", "Si": "2 Si at 2.40 Å and 7 Ti at 2.56 to 2.74 Å"}, "shortest_distances_of_other_pairs_Å": {"Ge–Si": 3.41}, "lowest_mixture_of_other_formulas": [{"formula": "TiSi", "space_group": "Pnma", "share_of_atoms": 0.5, "formation_energy_eV_per_atom": -0.796, "structure_is_from": "the Materials Project"}, {"formula": "Ti5Ge4", "space_group": "Pnma", "share_of_atoms": 0.45, "formation_energy_eV_per_atom": -0.737, "structure_is_from": "the Materials Project"}, {"formula": "Ge", "share_of_atoms": 0.05}], "energy_above_that_mixture_meV_per_atom": 15}, "notes_on_the_results": {"notes": ["Another structure of this formula, one from Alexandria in space group Amm2, lies 19 meV per atom above the crystal.", "No lower state came from starting with parallel spins.", "It has no gap, as the valence and conduction bands overlap, by at least 0.39 eV."]}, "run_times": {"relaxation_and_ground_state": ["The learned potential PET-MAD, first guess at the structure, which DFT may not use (8 atoms): 10 s on 4 vCPUs (AMD EPYC).", "r²SCAN single point, 4 runs (8 atoms): from 10 s to 18 s (both of those: 280 k-points, spin-polarised, light settings) on 4 vCPUs (AMD EPYC), summing to 52 s.", "r²SCAN single point (8 atoms, 700 k-points): 8 s on 16 vCPUs (AMD EPYC).", "r²SCAN relaxation (8 atoms, 320 k-points, 6 steps): 8 s on 16 vCPUs (AMD EPYC).", "r²SCAN single point with band energies, 2 runs (8 atoms, 336 k-points): 9 s (bands at 484 k-points) and 18 s (bands at 1,647 k-points) on 16 vCPUs (AMD EPYC).", "r²SCAN single point with band energies, 2 runs (8 atoms, 336 k-points, bands at 45 k-points): 11 s each on 4 vCPUs (AMD EPYC).", "Together these used 17 vCPU-minutes."]}}